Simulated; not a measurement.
{"formula": "Ba2HfZrO6", "space_group": "Fm-3m", "property": "refractive index and optical absorption", "method": {"name": "r²SCAN by independent particles, moved to HSE06's gap, without excitons, local fields, phonons or spin–orbit coupling", "program": "dft", "known_error": "In our tests on 54 crystals with direct gaps over 1.2 eV, it missed the refractive index measured below the gap by 3% on average, while Abbe numbers were about a quarter too high, and absorption near the edge was often only half the measured."}, "notes": ["The remaining notes are on the crystal's structure and ground state.", "The gap in r²SCAN is typically 20 to 30% too narrow, by our tests."], "structure": {"cell": {"a": 8.382}, "sites": [["Ba", "8c", 0.25, 0.25, 0.25], ["Hf", "4a", 0, 0, 0], ["Zr", "4b", 0.5, 0.5, 0.5], ["O", "24e", 0.2491, 0, 0]], "relaxed_in": "r²SCAN", "starting_structure": "a calculated one from the Alexandria database"}, "values": {"refractive_index_at_long_wavelengths": 2.03, "electronic_permittivity": 4.11, "refractive_index_at_589_nm": 2.07, "abbe_number": 39, "onset_of_direct_absorption_at_1_per_μm_eV": 5.12, "onset_above_band_gap_eV": 0.21, "onset_of_direct_absorption_at_10_per_μm_eV": 5.72, "direct_absorption_at_589_nm_per_μm": 0, "efficiency_of_an_ideal_solar_cell_0.5_μm_thick_by_direct_absorption_percent": 0.0}, "ground_state": {"method": "r²SCAN", "program": "dft", "energy_above_hull_meV_per_atom": 0, "magnetic_order": "none"}, "notes_on_the_results": {"notes": ["Every transition is moved up by 0.97 eV, which makes the least direct gap 4.91 eV, as in HSE06. That is also its band gap.", "The transition across r²SCAN's least direct gap, at Γ, is forbidden or nearly so: its Kane energy 2|p|²/m is under 0.01 eV. The first transition at that point whose mean Kane energy is 1 eV or more lies 0.18 eV higher.", "Up to 12 eV, the mean ε₂, smoothed, has peaks of 7.7 at 8.0 eV, 5.9 at 9.8 eV and 5.9 at 11.1 eV.", "The onsets share the error of HSE06's gap. In our tests on crystals other than halides to which it gave 4 to 6 eV, HSE06 missed 14 measured band gaps by 0.4 eV on average, nearly always too narrow, and 28 edges of absorption by as much, either way."]}, "run_times": {"this_property": ["HSE06 single point (10 atoms, 4×4×4 k-mesh): 8 s on 16 vCPUs (AMD EPYC).", "r²SCAN single point with independent-particle optics, 2 runs (10 atoms, 5×5×5 k-mesh): 7 s (1 k-point for the optics, 39 empty bands) and 98 s (52 empty bands) on 4 vCPUs (AMD EPYC).", "Together these used 9.1 vCPU-minutes."]}}